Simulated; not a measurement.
{"formula": "K2CN4O5", "space_group": "P2_1/c", "property": "orbital make-up of the electronic states", "method": {"name": "r²SCAN, with Löwdin's projections of the states", "program": "our DFT code", "known_error": "In our tests on 61 crystals, our DFT code and VASP agreed within 0.05 eV on a centre and 1 point on a share nine times in ten, but another choice of orbitals often changes a share by 10 to 60% of itself, and typically moves a centre by 0.1 eV, or by 0.3 for an early metal's d and 0.7 for a metal's p."}, "notes": ["Our DFT code projects the states on free atoms' orbitals, made orthogonal by Löwdin's method, and our own script averages over energy, so counts and shares are approximate.", "A shell's centre is the mean energy of the middle 80% of its filled states, over all its element's atoms, and its marks are the means around their 10% and 90% points. Its count includes its share of the bonds, so a formally empty shell has one too.", "What a shell has below the lowest energy that is counted, as in the 2s bands of N, O and F, is left out, so its count can be short.", "Energies are from the valence-band top, and states are counted down to −12 eV, or −17 for K 3p. A shell may have gaps between its marks, so its centre is a mean and needn't be a level. Weight in a distant band can pull a mark far out, and the centre too.", "The shares of the highest filled and the lowest empty state are means over any states that are degenerate with them. Those within 0.3 eV can differ, since a flatter band nearby can outweigh that state.", "The rest of the states lies in shells that aren't named, such as most elements' outer s, or in no orbital, as between the atoms. Most metals' empty p shells aren't projected on, so their neighbours' counts and shares take in part of that weight.", "The remaining notes are on the crystal's structure and ground state.", "The gap in r²SCAN is typically 20 to 30% too narrow, by our tests."], "structure": {"cell": {"a": 6.821, "b": 7.35, "c": 14.076, "beta": 110.03}, "sites": [["K", "4e", 0.1347, 0.0304, 0.2223], ["K", "4e", 0.3432, 0.2435, 0.4848], ["C", "4e", 0.2304, 0.6084, 0.1349], ["N", "4e", 0.1626, 0.7044, 0.9683], ["N", "4e", 0.2825, 0.6123, 0.0478], ["N", "4e", 0.3941, 0.0192, 0.793], ["N", "4e", 0.4127, 0.5603, 0.2131], ["O", "4e", 0.006, 0.7054, 0.4651], ["O", "4e", 0.0633, 0.6483, 0.145], ["O", "4e", 0.2223, 0.7022, 0.893], ["O", "4e", 0.2366, 0.108, 0.7918], ["O", "4e", 0.4491, 0.5134, 0.6272]], "relaxed_in": "r²SCAN", "starting_structure": "a calculated one from the Materials Cloud three-dimensional crystals database, as copied in the data set Massive Atomic Diversity"}, "values": {"filled_shells": {"K 3p": {"electrons_per_atom": 6.0, "centre_eV": -11.22, "lower_mark_eV": -11.4, "upper_mark_eV": -11.0}, "C 2p": {"electrons_per_atom": 1.7, "centre_eV": -6.14, "lower_mark_eV": -9.8, "upper_mark_eV": -3.7}, "N 2p": {"electrons_per_atom": 2.6, "centre_eV": -4.36, "lower_mark_eV": -8.2, "upper_mark_eV": -0.3}, "O 2p": {"electrons_per_atom": 4.6, "centre_eV": -2.84, "lower_mark_eV": -7.7, "upper_mark_eV": -0.3}}, "shares_within_0.3_eV_of_the_valence_band_top_percent": {"O 2p": 62, "N 2p": 33, "the rest": 4}, "shares_within_0.3_eV_of_the_conduction_band_bottom_percent": {"O 2p": 47, "N 2p": 35, "C 2p": 12, "the rest": 5}, "shares_of_the_highest_filled_state_percent": {"O 2p": 60, "N 2p": 36, "the rest": 3}, "shares_of_the_lowest_empty_state_percent": {"O 2p": 46, "N 2p": 36, "C 2p": 12, "the rest": 6}}, "ground_state": {"method": "r²SCAN", "program": "our DFT code", "energy_above_hull_meV_per_atom": 390, "magnetic_order": "none"}, "notes_on_the_results": {"notes": ["The highest energy at which K 3p holds most of the states is −11.09 eV, and the next band begins 1.15 eV above that."]}, "run_times": {"this_property": ["Our DFT code, r²SCAN single point with density of states (48 atoms, 48 k-points, 360-point k-mesh for the density of states): 2.8 min on 16 vCPUs (Intel Xeon)."]}}